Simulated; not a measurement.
{"formula": "SrCaZnP2", "space_group": "Cmc2_1", "property": "Pockels effect", "method": {"name": "r²SCAN perturbation theory for χ⁽²⁾, the Raman tensors, the Born charges and the vibrations at Γ, in a clamped cell at 0 K and at low optical frequency", "program": "The DFT code, with our own scripts for combining those by Veithen, Gonze and Ghosez's formula", "known_error": "In our tests on three crystals whose gaps in r²SCAN are under 1.5 eV, CdSe's r was 0.9 times the measured one, GaAs's 1.4 times, and CuCl's had the wrong sign."}, "notes": ["r is in Voigt's notation, with x, y and z along a, b and c. Symmetry gives the entries that aren't listed, and all change sign in the inverted crystal.", "Each largest value is over all polarisations of the light and directions of the field. The field's sense, which isn't given, is the one that makes r positive, and its parts' signs follow that.", "A field E changes the refractive index n by −n³rE/2.", "A direction in square brackets is a lattice vector's."], "structure": {"cell": {"a": 4.075, "b": 16.369, "c": 7.348}, "sites": [["Sr", "4a", 0, 0.0315, 0], ["Ca", "4a", 0, 0.2065, 0.33], ["Zn", "4a", 0, 0.3789, 0.1061], ["P", "4a", 0, 0.171, 0.7285], ["P", "4a", 0, 0.4235, 0.7988]], "relaxed_in": "r²SCAN", "starting_structure": "a calculated one, made by putting other elements into a structure from the Materials Project or the Crystallography Open Database and relaxing it with the learned potential PET-OMat"}, "values": {"largest_r_pm_per_V": 3.87, "largest_n3r_pm_per_V": 85.4, "largest_n3r_over_the_permittivity_along_the_field_pm_per_V": 5.47, "of_the_largest_r": {"light_polarised": "along [011]", "field": "at θ = 35° from z and φ = 90° from x", "electrons_part_pm_per_V": 1.49, "ions_part_pm_per_V": 2.38, "clamped_permittivity_along_the_field": 15.8, "vibrations_that_give_most": [{"frequency_cm-1": 68, "part_pm_per_V": 1.12, "kinetic_energy": "54% on Zn and 35% on Sr"}, {"frequency_cm-1": 228, "part_pm_per_V": 0.89, "kinetic_energy": "81% on P"}]}, "of_the_largest_n3r_over_the_permittivity": {"light_polarised": "at θ = 75° from z and φ = 90° from x", "field": "at θ = 18° from z and φ = 90° from x", "refractive_index": 2.802, "r_pm_per_V": 3.8, "electrons_part_pm_per_V": 1.42, "ions_part_pm_per_V": 2.38, "clamped_permittivity_along_the_field": 15.3, "vibrations_that_give_most": [{"frequency_cm-1": 68, "part_pm_per_V": 1.41, "kinetic_energy": "54% on Zn and 35% on Sr"}, {"frequency_cm-1": 228, "part_pm_per_V": 1.21, "kinetic_energy": "81% on P"}]}, "r_pm_per_V": {"r23": -3.74, "r42": -2.94, "r51": -0.87, "r33": -0.4, "r13": 0.12}, "electrons_parts_pm_per_V": {"r23": -1.38, "r42": -1.36, "r51": -0.62, "r33": 0.23, "r13": -0.57}, "ions_parts_pm_per_V": {"r23": -2.36, "r42": -1.59, "r51": -0.25, "r33": -0.63, "r13": 0.69}, "refractive_indices_for_light_polarised": {"along a": 2.945, "along b": 2.8, "along c": 2.823}}, "ground_state": {"method": "r²SCAN", "program": "dft", "energy_above_hull_meV_per_atom": 62, "magnetic_order": "none"}, "notes_on_the_results": {"notes": ["The electrons' response keeps r²SCAN's own gap, which is about 0.6 eV on its k-mesh, though a mesh can miss the band edges. The cell is clamped, as above its acoustic resonances, so the part that a piezoelectric strain adds is left out.", "The product n³r is largest for about the same light and field as r.", "The remaining notes are on the crystal's structure and ground state.", "The crystal lies 62 meV per atom above another structure of this formula, one from OQMD in space group Cmc2_1 too but with its atoms arranged differently.", "At its size, the gap in r²SCAN is typically 20 to 40% too narrow, by our tests, and can be under half the real one."]}, "run_times": {"this_property": ["r²SCAN DFPT Raman tensors and χ⁽²⁾ with their ground state (10 atoms, 108 k-points, 1,008-point k-mesh for the density and further k-points of its own for the field's response): 4.6 min on 16 vCPUs (Intel Xeon).", "r²SCAN DFPT Γ-point phonons, permittivity and Born charges with their ground state (10 atoms, 120 k-points, 630-point k-mesh for the density and further k-points of its own for the field's response): 1.8 min on 16 vCPUs (AMD EPYC).", "Together these used 1.7 vCPU-hours."]}}